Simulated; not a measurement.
{"formula": "TlInPaCl6", "space_group": "P-31c", "property": "magnetic ground state among collinear orders", "method": {"name": "r²SCAN+rVV10", "program": "dft", "known_error": "On compounds of Ce, Yb and the actinides in our tests, it told rightly whether a magnet has a net moment or is an antiferromagnet in 29 of 41, and gave moments to 30 of 43 that have no magnetic order. Its competing phases and elements may have used any of our builds. Put on one zero, their energies agreed within 0.13 meV per atom in nine of ten, but about one magnetic run in fifty ended in another state."}, "notes": ["The moments are spins alone, and a site's is that within a sphere whose radius is about 0.4 of its atom's shortest bond.", "The values with spin–orbit coupling rest on a further run, with no atom moved and the spins started along c. All the others leave it out.", "Few compounds of Pa have been made, so a missing competing phase is likelier than usual.", "A partly filled 5f shell has several states in r²SCAN, and a calculation can end in one that is up to 0.1 eV per atom above the lowest, with another gap and another ranking of the magnetic orders.", "The moments on protactinium are the spins alone, without the orbital moment, which opposes the spin and is usually as large or larger. The real moments on protactinium, and their order, may be quite different, or they may vanish.", "r²SCAN puts the filled 5f levels of protactinium too high and the empty ones too low, so the real gap may be much wider than r²SCAN's, as it was by 1.5 to 2 eV in our tests of three dioxides.", "With spin–orbit coupling a gap in r²SCAN+rVV10 is usually too narrow, so it needn't be nearer the real one than the gap without."], "caution": "Some of these results are doubtful; see the notes after them.", "structure": {"cell": {"a": 7.775, "c": 11.642}, "sites": [["Tl", "2b", 0, 0, 0], ["In", "2c", "1/3", "2/3", 0.25], ["Pa", "2d", "2/3", "1/3", 0.25], ["Cl", "12i", 0.0477, 0.3852, 0.6234]], "relaxed_in": "r²SCAN+rVV10", "starting_structure": "a calculated one from the Alexandria database"}, "values": {"magnetic_order": "ferromagnetic", "kind_of_order_is_decided_in_this_method": false, "net_moment_μB_per_formula_unit": 1.0, "magnetisation_T": 0.038, "site_moments_μB": {"Pa": 0.93}, "with_spin_orbit": {"sizes_of_spin_moments_μB": {"Pa": 0.85}, "net_spin_moment_μB_per_formula_unit": 0.93}, "without_it_on_the_same_k_points": {"sizes_of_spin_moments_μB": {"Pa": 0.93}, "net_spin_moment_μB_per_formula_unit": 1.0}}, "ground_state": {"method": "r²SCAN+rVV10", "program": "dft", "energy_above_hull_meV_per_atom": 36}, "notes_on_the_results": {"notes": ["The magnetic order is undecided, since the lowest states are too close to rank with confidence. One of them has opposed spins and no net moment, and the values are for another. The spins lie 7.4 Å or more apart and hardly couple, so they would be paramagnetic at all but the lowest temperatures.", "This is the lowest state found from nine collinear starts. With the full k-points, and relaxed only where that promised a gain, the best other state, in which the share of Pa–Pa pairs that are opposed is all at 7.35 Å, lies within 0.1 meV per Pa of it."]}}